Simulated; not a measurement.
{"formula": "KCaPSe4", "space_group": "P2_1/m", "property": "effective masses", "method": {"name": "r²SCAN+rVV10 without spin–orbit coupling or phonons, as the bare bands' conductivity masses, averaged over each edge's carriers at 300 K", "program": "The DFT code and BoltzTraP2 26.3.1", "known_error": "In our tests against HSE06 with spin–orbit coupling, r²SCAN's mean masses were 8% off for the electrons of 12 semiconductors and 13% off for the holes of nine, which were mostly too light."}, "notes": ["A carrier's mass is the harmonic mean over directions.", "The distance to the next band is the least at one k-point, among the states within 0.1 eV of the edge.", "Coordinates of k are in the reciprocal axes of the conventional cell.", "The remaining notes are on the crystal's structure and ground state.", "The gap in r²SCAN+rVV10 is typically 20 to 30% too narrow, by our tests."], "structure": {"cell": {"a": 6.74, "b": 6.91, "c": 8.762, "beta": 107.46}, "sites": [["K", "2e", 0.2602, 0.25, 0.0642], ["Ca", "2e", 0.2359, 0.25, 0.5528], ["P", "2e", 0.7912, 0.25, 0.6844], ["Se", "2e", 0.5979, 0.25, 0.8463], ["Se", "2e", 0.6028, 0.25, 0.4313], ["Se", "4f", 0.0025, 0.5017, 0.7288]], "relaxed_in": "r²SCAN+rVV10", "starting_structure": "a calculated one from the Alexandria database"}, "values": {"electron_mass_mₑ": 0.71, "electron_masses_by_direction_mₑ": {"along b": 0.46, "along c": 0.86, "normal to the bc plane": 1.1}, "electron_density_of_states_mass_mₑ": 0.73, "effective_density_of_conduction_states_at_300_K_per_cm3": 1.6e+19, "conduction_bottom_at": "zone-boundary point k = (0.5, 0, 0)", "distance_to_the_next_conduction_band_eV": 0.26, "hole_mass_mₑ": 1.2, "hole_masses_by_direction_mₑ": {"along b": 0.49, "at 2° from c": 2.5, "at 2° from the normal to the bc plane": 6.9}, "hole_density_of_states_mass_mₑ": 2.0, "effective_density_of_valence_states_at_300_K_per_cm3": 6.8e+19, "valence_top_at": "Γ", "distance_to_the_next_valence_band_eV": 0.07}, "ground_state": {"method": "r²SCAN+rVV10", "program": "dft", "energy_above_hull_meV_per_atom": 3, "magnetic_order": "none"}, "run_times": {"this_property": ["r²SCAN+rVV10 single point with band energies, 5 runs (14 atoms, 24 k-points): from 6 s (bands at 48 k-points) to 22 s (bands at 252 k-points) on 16 vCPUs, summing to 66 s.", "BoltzTraP2, band interpolation and Boltzmann transport (14 atoms, 7 bands, 455 irreducible k-points): 5 s on 4 vCPUs (AMD EPYC).", "Together these used 18 vCPU-minutes."]}}